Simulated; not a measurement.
{"material": "amorphous SiO₂/largely crystalline HfO₂ with an oxide layer of 75% B and 25% Pm", "family": "dipole layers between amorphous silica and largely crystalline hafnia", "design": {"dopant": "B", "codopant": "Pm", "share": 25}, "added_cations_1e14_per_cm2": {"B": 5.44, "Pm": 1.81}, "method": "Learned potentials made this structure. NEP89 quenched the two films, and PET-MAD relaxed them, and then, with every mass set to 25 u, melted the middle of the stack at 5000 K, held it at 3200 K for 4.5 ps, cooled it to 1400 K in 9 ps and then to 100 K, and relaxed it. r²SCAN in our DFT code at 500 eV (PAW, Γ point, dipole correction) then relaxed it for up to 12 steps, towards 0.12 eV/Å. Atoms tagged 0 stayed where the potentials put them, and those tagged 2 moved as one body. The undoped stacks' and crystalline oxides' values were calculated beforehand in our DFT code, with the same PAW files. A threshold shift is the vacuum step of a blank, which is the same stack with a layer of HfO₂, less this stack's. The learned potential is poor for open 4f shells, so it melted La in place of Pm, and only the DFT relaxation tells the two apart. There Pm is trivalent, with its 4f electrons held in the core, so their levels are left out of the gap.", "check_against_measurements": "This method missed its check: for six elements, differences between mean shifts were 0.32 V off, where 0.25 was allowed and predicting no change gives 0.44. That supports a large change's direction, and not its size. The other quantities are unchecked. No measured shift was compared for B. No measured shift was compared for Pm.", "limits": "There is no silicon channel, gate metal or fixed charge, and the layer was put at the interface by hand. The potentials have no explicit long-range electrostatics. PET-MAD's energies favour large dipoles more than r²SCAN's do, so it probably exaggerates differences between layers. The slab's free faces can set its gap. The melt's height is fixed by an assumed volume for each oxide, which the added thickness mostly repeats.", "note": "This is one small glass. Its step scatters from glass to glass by 0.6 to 1.2 V, depending on the layer, so only the mean of many is a prediction. A state's shares are as our DFT code divides it among the atoms, and another division would give other shares.", "caution": "Some of these results are doubtful; see the notes after them.", "zero_of_the_shifts": "The blank only adds HfO₂ to HfO₂, which should shift nothing, yet its vacuum step lies 0.26 ± 0.05 V from that of the stack with no layer, for an unknown cause. So the zero of these shifts is unsure by about that much, and those from the blank were mostly more negative than the measured ones.", "threshold_shift_of_all_cells_V": {"mean": -0.311, "standard_error": 0.077, "cells": 128, "mean_from_the_stack_with_no_layer": -0.047}, "r2SCAN": {"vacuum_step_hafnia_less_silica_eV": -0.034, "slab_gap_eV": 4.161, "highest_filled_state_shares": {"O": 0.94, "Si": 0.0, "Hf": 0.06, "B": 0.0, "Pm": 0.0}, "lowest_empty_state_shares": {"O": 0.69, "Si": 0.26, "Hf": 0.03, "B": 0.01, "Pm": 0.01}, "threshold_shift_V": -1.554, "largest_force_left_eV_per_angstrom": 0.112, "dopants": {"B": {"effective_coordination_number": 2.88, "oxygen_bond_angstrom": 1.368, "share_of_its_oxygens_on_Si": 0.25, "share_of_its_oxygens_on_Hf": 0.5}, "Pm": {"effective_coordination_number": 5.27, "oxygen_bond_angstrom": 2.365, "share_of_its_oxygens_on_Si": 0.2, "share_of_its_oxygens_on_Hf": 0.5}}, "Si_O_Si_bridges": 45, "oxygens_on_one_Si": 6, "O_O_bonds": 0}, "structure_from_the_learned_potentials": {"cell_angstrom": [10.5, 10.5, 29.0], "elements": "O Si O O Si O O O O O O O Si Si O O Si Si O O Si O O O O O O Si Si O Si Si O Si Si Si O Si O O O Si Si O O O O O Si Si O O Si Si O O O O O O Si O O O O Si O O O O Si O O O O Hf O O Hf O O O O O O O Hf O O O O O O Hf O O O O Hf O O O Hf Hf O O Hf Hf O O O O O O O O Hf O Hf O Hf Hf O Hf O Hf O Hf O Hf Hf O Hf O O Hf O Hf Hf O O Hf O Hf O B O O O O Pm O B B B O O O O B B Pm O O", "tags": "11101010001001110000010010011111101100010101111100010010000101001011001012222211221111222121212211221211112221111112122212222121211121212221121111111111111111111111", "positions_angstrom": [[4.652, 5.328, 10.427], [1.823, 6.551, 11.114], [10.468, 0.977, 10.566], [10.174, 3.996, 5.337], [5.29, 1.406, 13.117], [6.128, 1.006, 5.815], [5.525, 1.043, 10.238], [4.032, 7.667, 8.438], [0.287, 7.834, 7.652], [8.171, 8.088, 8.002], [5.258, 10.401, 12.545], [9.475, 1.37, 5.728], [5.433, 10.312, 6.709], [3.411, 4.533, 9.668], [9.723, 8.952, 10.043], [8.306, 0.242, 11.766], [9.619, 8.668, 8.402], [2.504, 10.096, 6.97], [2.319, 4.42, 5.715], [2.261, 8.677, 6.168], [0.765, 8.012, 6.108], [7.038, 6.758, 10.093], [1.303, 0.606, 6.598], [10.314, 9.224, 5.497], [8.106, 7.415, 12.419], [5.412, 8.695, 6.391], [7.575, 3.194, 5.638], [4.781, 5.976, 11.924], [5.396, 10.093, 10.975], [3.285, 3.202, 10.585], [6.968, 7.724, 11.381], [7.857, 1.785, 11.543], [10.31, 3.764, 9.831], [4.936, 7.294, 7.134], [2.764, 3.031, 12.13], [10.421, 2.587, 10.971], [6.409, 2.52, 7.941], [6.594, 1.3, 9.002], [6.242, 6.45, 7.581], [2.09, 5.405, 10.014], [8.523, 5.543, 8.56], [9.734, 10.141, 11.196], [10.264, 0.127, 6.382], [7.835, 1.838, 9.888], [9.091, 2.777, 11.932], [10.226, 9.545, 12.67], [3.834, 2.054, 12.827], [6.701, 9.184, 10.698], [9.132, 2.937, 6.045], [0.816, 5.0, 5.969], [6.099, 10.469, 8.192], [2.035, 7.916, 10.299], [6.217, 2.586, 6.316], [9.75, 4.507, 8.434], [3.135, 6.376, 12.293], [9.269, 3.171, 7.649], [0.504, 5.069, 7.567], [4.152, 6.164, 6.257], [0.719, 6.55, 5.404], [4.078, 9.331, 10.534], [3.755, 4.588, 6.488], [2.672, 4.269, 13.196], [2.544, 9.824, 8.562], [3.454, 4.271, 8.052], [0.58, 6.388, 12.04], [7.463, 6.754, 8.574], [1.194, 2.692, 11.972], [6.578, 2.202, 12.446], [3.888, 0.28, 6.568], [4.923, 3.544, 5.989], [3.183, 8.644, 9.43], [9.679, 10.195, 7.844], [6.969, 0.666, 19.576], [2.75, 2.465, 21.643], [0.025, 2.456, 21.838], [4.155, 7.706, 22.133], [2.783, 0.708, 23.594], [8.034, 0.708, 23.595], [2.116, 6.4, 16.702], [3.862, 7.813, 20.047], [0.018, 5.953, 21.842], [8.028, 4.207, 23.609], [0.946, 6.198, 18.4], [6.33, 2.969, 18.652], [6.513, 0.761, 16.751], [2.703, 4.3, 16.79], [9.401, 4.203, 22.134], [2.778, 4.205, 23.604], [0.344, 0.702, 23.653], [9.115, 2.84, 17.688], [2.742, 5.951, 21.646], [0.459, 4.618, 16.321], [7.992, 5.951, 21.648], [7.646, 6.167, 19.573], [8.001, 2.467, 21.648], [0.025, 9.451, 21.834], [8.717, 9.16, 17.718], [9.114, 7.698, 20.006], [1.492, 2.456, 23.226], [8.031, 7.704, 23.599], [3.899, 2.296, 17.865], [5.59, 7.711, 23.663], [4.782, 4.258, 17.752], [8.056, 2.432, 19.338], [9.482, 0.744, 14.271], [8.822, 4.3, 19.918], [4.154, 4.207, 22.133], [6.743, 2.459, 23.23], [5.271, 9.456, 21.842], [1.495, 0.752, 19.559], [0.648, 9.255, 19.051], [6.558, 9.647, 15.01], [5.883, 5.696, 18.792], [3.963, 0.731, 19.998], [1.318, 2.531, 15.677], [0.34, 7.704, 23.658], [4.8, 7.538, 18.348], [5.594, 0.707, 23.656], [9.406, 7.702, 22.13], [5.587, 4.207, 23.662], [7.96, 9.417, 19.485], [4.16, 0.709, 22.13], [2.779, 7.704, 23.601], [6.738, 5.956, 23.234], [5.276, 2.46, 21.841], [5.35, 1.004, 18.355], [5.268, 5.959, 21.847], [2.823, 9.465, 19.39], [2.749, 9.455, 21.645], [10.253, 4.537, 18.302], [10.124, 7.775, 17.915], [4.629, 9.612, 18.171], [1.491, 9.452, 23.226], [1.019, 3.451, 19.251], [8.001, 9.454, 21.646], [2.711, 2.555, 19.56], [0.337, 4.203, 23.66], [9.411, 0.704, 22.128], [6.741, 9.456, 23.228], [9.573, 0.518, 19.839], [2.728, 8.098, 17.766], [1.487, 5.951, 23.23], [6.607, 7.987, 19.315], [6.651, 5.451, 14.718], [8.814, 6.112, 17.946], [9.477, 10.014, 13.806], [5.478, 7.405, 11.986], [7.212, 7.357, 15.162], [3.948, 4.076, 19.837], [8.803, 8.976, 14.498], [9.544, 2.749, 15.256], [5.58, 1.312, 14.696], [0.345, 0.049, 19.468], [7.498, 8.679, 14.929], [1.59, 3.698, 16.231], [2.25, 6.213, 14.574], [6.01, 4.332, 16.139], [5.4, 5.126, 13.133], [0.389, 7.503, 16.116], [2.619, 5.583, 13.486], [6.248, 0.402, 15.488], [9.815, 6.808, 13.902], [4.191, 6.188, 16.995], [8.455, 4.811, 14.417]]}, "structure_after_r2SCAN": {"cell_angstrom": [10.5, 10.5, 29.0], "elements": "O Si O O Si O O O O O O O Si Si O O Si Si O O Si O O O O O O Si Si O Si Si O Si Si Si O Si O O O Si Si O O O O O Si Si O O Si Si O O O O O O Si O O O O Si O O O O Si O O O O Hf O O Hf O O O O O O O Hf O O O O O O Hf O O O O Hf O O O Hf Hf O O Hf Hf O O O O O O O O Hf O Hf O Hf Hf O Hf O Hf O Hf O Hf Hf O Hf O O Hf O Hf Hf O O Hf O Hf O B O O O O Pm O B B B O O O O B B Pm O O", "tags": "11101010001001110000010010011111101100010101111100010010000101001011001012222211221111222121212211221211112221111112122212222121211121212221121111111111111111111111", "positions_angstrom": [[4.674, 5.457, 10.198], [1.774, 6.568, 10.98], [10.548, 1.023, 10.5], [10.174, 3.996, 5.337], [5.321, 1.476, 13.114], [6.128, 1.006, 5.815], [5.508, 1.071, 10.219], [4.032, 7.667, 8.438], [0.287, 7.834, 7.652], [8.171, 8.088, 8.002], [5.218, 10.47, 12.547], [9.475, 1.37, 5.728], [5.433, 10.312, 6.709], [3.406, 4.596, 9.624], [9.754, 8.966, 10.032], [8.412, 0.253, 11.743], [9.619, 8.668, 8.402], [2.504, 10.096, 6.97], [2.319, 4.42, 5.715], [2.261, 8.677, 6.168], [0.765, 8.012, 6.108], [7.072, 6.822, 10.099], [1.303, 0.606, 6.598], [10.314, 9.224, 5.497], [7.943, 7.29, 12.519], [5.412, 8.695, 6.391], [7.575, 3.194, 5.638], [4.808, 6.014, 11.72], [5.391, 10.136, 10.99], [3.341, 3.335, 10.63], [6.937, 7.762, 11.401], [7.922, 1.777, 11.52], [10.335, 3.788, 9.815], [4.936, 7.294, 7.134], [2.806, 3.123, 12.163], [10.481, 2.616, 10.946], [6.409, 2.52, 7.941], [6.594, 1.3, 9.002], [6.242, 6.45, 7.581], [2.056, 5.446, 9.868], [8.523, 5.543, 8.56], [9.841, 10.182, 11.154], [10.264, 0.127, 6.382], [7.854, 1.807, 9.867], [9.144, 2.786, 11.893], [10.407, 9.636, 12.598], [3.878, 2.151, 12.845], [6.728, 9.247, 10.759], [9.132, 2.937, 6.045], [0.816, 5.0, 5.969], [6.099, 10.469, 8.192], [2.009, 7.963, 10.244], [6.217, 2.586, 6.316], [9.75, 4.507, 8.434], [3.144, 6.346, 12.06], [9.269, 3.171, 7.649], [0.504, 5.069, 7.567], [4.152, 6.164, 6.257], [0.719, 6.55, 5.404], [4.101, 9.354, 10.51], [3.755, 4.588, 6.488], [2.69, 4.376, 13.207], [2.544, 9.824, 8.562], [3.454, 4.271, 8.052], [0.527, 6.386, 11.888], [7.463, 6.754, 8.574], [1.244, 2.754, 11.954], [6.636, 2.186, 12.402], [3.888, 0.28, 6.568], [4.923, 3.544, 5.989], [3.199, 8.658, 9.423], [9.679, 10.195, 7.844], [7.013, 1.222, 19.211], [2.814, 3.02, 21.103], [0.088, 3.012, 21.298], [4.218, 8.261, 21.594], [2.846, 1.263, 23.054], [8.098, 1.264, 23.055], [2.214, 6.873, 16.305], [4.007, 8.383, 19.501], [0.082, 6.508, 21.302], [8.092, 4.763, 23.069], [1.036, 6.66, 17.954], [6.412, 3.484, 18.138], [6.872, 0.999, 16.594], [2.743, 4.777, 16.401], [9.465, 4.759, 21.594], [2.842, 4.76, 23.064], [0.408, 1.257, 23.113], [9.197, 3.298, 17.204], [2.806, 6.506, 21.106], [0.501, 5.026, 15.813], [8.056, 6.506, 21.108], [7.719, 6.73, 19.036], [8.065, 3.022, 21.108], [0.089, 10.007, 21.295], [8.917, 9.696, 17.203], [9.172, 8.27, 19.472], [1.556, 3.011, 22.686], [8.095, 8.259, 23.059], [3.999, 2.811, 17.364], [5.654, 8.266, 23.123], [4.865, 4.778, 17.282], [8.108, 2.954, 18.861], [9.629, 0.863, 14.19], [8.862, 4.843, 19.378], [4.218, 4.763, 21.593], [6.807, 3.014, 22.69], [5.335, 10.011, 21.302], [1.578, 1.314, 18.962], [0.762, 9.782, 18.595], [6.726, 9.823, 14.905], [5.959, 6.242, 18.292], [4.036, 1.27, 19.485], [1.416, 2.889, 15.447], [0.404, 8.26, 23.118], [4.899, 8.096, 17.772], [5.658, 1.263, 23.116], [9.47, 8.257, 21.591], [5.651, 4.763, 23.122], [8.036, 10.002, 18.911], [4.224, 1.264, 21.59], [2.843, 8.259, 23.061], [6.802, 6.512, 22.694], [5.339, 3.015, 21.301], [5.423, 1.537, 17.932], [5.332, 6.514, 21.307], [2.911, 9.998, 18.865], [2.813, 10.01, 21.105], [10.288, 5.041, 17.791], [10.259, 8.297, 17.496], [4.645, 10.18, 17.604], [1.555, 10.007, 22.686], [1.058, 4.005, 18.786], [8.065, 10.01, 21.106], [2.755, 3.108, 19.02], [0.401, 4.758, 23.12], [9.475, 1.259, 21.588], [6.805, 10.011, 22.688], [9.666, 1.054, 19.294], [2.794, 8.599, 17.282], [1.551, 6.507, 22.69], [6.719, 8.559, 18.656], [6.872, 5.743, 14.275], [8.928, 6.652, 17.446], [9.633, 10.137, 13.732], [5.403, 7.482, 11.905], [7.311, 7.539, 15.107], [4.016, 4.613, 19.314], [8.914, 9.064, 14.299], [9.713, 2.976, 14.976], [5.634, 1.42, 14.682], [0.439, 0.593, 18.942], [7.644, 8.829, 14.826], [1.654, 4.127, 15.858], [2.184, 6.521, 14.22], [6.082, 4.731, 15.679], [5.51, 5.116, 12.817], [0.511, 7.95, 15.685], [2.626, 5.714, 13.293], [6.466, 0.568, 15.396], [9.996, 6.944, 13.824], [4.274, 6.686, 16.48], [8.669, 4.999, 14.172]]}, "notes_on_the_results": {"known_limit": "Where our DFT code holds a lanthanide's 4f shell in the core, it uses pslibrary's PAW files with an added f projector. That projector was set by agreement with VASP, so a repeat in VASP isn't wholly independent. "}, "run_times": ["melt and quench of 2 cells with the learned potential PET-MAD, 64 runs (164 atoms): 3,337 to 7,454 s each on 4 vCPUs (AMD EPYC).", "r²SCAN relaxation in our DFT code, 128 runs (164 atoms): 127 to 736 s each on 16 vCPUs (AMD EPYC, Intel Xeon).", "HSE06 single point in our DFT code, 4 runs (164 atoms): 388 to 731 s each on 16 vCPUs (AMD EPYC, Intel Xeon)."]}